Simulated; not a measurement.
{"formula": "Se", "space_group": "C2/m", "property": "orbital make-up of the electronic states", "method": {"name": "r²SCAN+rVV10, with Löwdin's projections of the states", "program": "our DFT code", "known_error": "In our tests on 61 crystals, our DFT code and VASP agreed within 0.05 eV on a centre and 1 point on a share nine times in ten, but another choice of orbitals often changes a share by 10 to 60% of itself, and typically moves a centre by 0.1 eV, or by 0.3 for an early metal's d and 0.7 for a metal's p."}, "notes": ["Our DFT code projects the states on free atoms' orbitals, made orthogonal by Löwdin's method, and our own script averages over energy, so counts and shares are approximate.", "A shell's centre is the mean energy of the middle 80% of its filled states, over all its element's atoms, and its marks are the means around their 10% and 90% points. Its count includes its share of the bonds, so a formally empty shell has one too.", "Energies are from the valence-band top, and states are counted down to −17 eV. A shell may have gaps between its marks, so its centre is a mean and needn't be a level. Weight in a distant band can pull a mark far out, and the centre too.", "The shares of the highest filled and the lowest empty state are means over any states that are degenerate with them. Those within 0.3 eV can differ, since a flatter band nearby can outweigh that state.", "The rest of the states lies in shells that aren't named, such as most elements' outer s, or in no orbital, as between the atoms.", "These states are calculated without spin–orbit coupling, which would split Se 4p."], "caution": "The crystal's structure or ground state is in some doubt; see the notes after the results.", "values": {"filled_shells": {"Se 4p": {"electrons_per_atom": 4.0, "centre_eV": -3.77, "lower_mark_eV": -7.8, "upper_mark_eV": -1.2}}, "shares_within_0.3_eV_of_the_valence_band_top_percent": {"Se 4p": 91, "the rest": 9}, "shares_within_0.3_eV_of_the_conduction_band_bottom_percent": {"Se 4p": 89, "the rest": 11}, "shares_of_the_highest_filled_state_percent": {"Se 4p": 93, "the rest": 7}, "shares_of_the_lowest_empty_state_percent": {"Se 4p": 86, "the rest": 14}}, "structure": {"cell": {"a": 8.136, "b": 3.72, "c": 5.059, "beta": 92.78}, "sites": [["Se", "2a", 0, 0, 0], ["Se", "4i", 0.395, 0, 0.3303]], "relaxed_in": "r²SCAN+rVV10", "starting_structure": "a calculated one from the Alexandria database"}, "ground_state": {"method": "r²SCAN+rVV10", "program": "our DFT code", "energy_above_hull_meV_per_atom": 86, "magnetic_order": "none"}, "notes_on_the_results": {"notes": ["The remaining notes are on the crystal's structure and ground state.", "Another structure of this formula, a measured one (COD 9008579) in space group P3_221, whose strongest bonds, judged by their lengths, form chains, lies 86 meV per atom below the crystal.", "At its size, the gap in r²SCAN+rVV10 is typically 20 to 40% too narrow, by our tests, and can be under half the real one."]}, "run_times": {"this_property": ["Our DFT code, r²SCAN+rVV10 single point with density of states (3 atoms, 486 k-points, 2,816-point k-mesh for the density of states): 12 s on 16 vCPUs (AMD EPYC)."]}}